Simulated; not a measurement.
{"formula": "Ca2LaNbO6", "space_group": "R3", "property": "Bader charges", "method": {"name": "r²SCAN, with Bader's analysis of the density", "program": "our DFT code", "known_error": "In our tests on over 100 crystals, our DFT code's and VASP's mean charges of an element differed by 0.01 e in the median, and by about 0.3 e at most, in perchlorates, where our DFT code's match a calculation with all the electrons."}, "notes": ["A Bader charge is not an oxidation state: in a salt it's usually smaller, and in an alloy it also counts how the atoms share the space.", "Our own script averages the atoms' charges, and gives any maximum of the density on a bond between two like atoms of a non-metal or metalloid to those atoms.", "The remaining notes are on the crystal's structure and ground state.", "The crystal lies 60 meV per atom above another structure of this formula, one built by analogy with a form of Ca₂NdNbO₆, in space group Pc.", "In a wide-gap oxide of Ti, V, Nb, Ta, Mo or W, the gap in r²SCAN is typically 0 to 15% below the measured edge of absorption, by our tests."], "values": {"mean_charges_e": {"Ca": 1.58, "La": 2.12, "Nb": 2.85, "O": -1.36}, "mean_basin_volumes_Å3": {"Ca": 12.1, "La": 19.1, "Nb": 9.3, "O": 15.2}}, "structure": {"cell": {"a": 5.771, "c": 14.967}, "sites": [["Ca", "3a", 0, 0, 0], ["Ca", "3a", 0, 0, 0.4956], ["La", "3a", 0, 0, 0.2241], ["Nb", "3a", 0, 0, 0.71], ["O", "9b", 0.0163, 0.3926, 0.4383], ["O", "9b", 0.066, 0.6712, 0.2839]], "relaxed_in": "r²SCAN", "starting_structure": "a calculated one from the Alexandria database"}, "ground_state": {"method": "r²SCAN", "program": "our DFT code", "energy_above_hull_meV_per_atom": 60, "magnetic_order": "none"}, "run_times": {"this_property": ["Our DFT code, r²SCAN single point with Bader charges (10 atoms, 320 k-points): 19 s on 4 vCPUs (AMD EPYC)."]}}